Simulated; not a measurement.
{"formula": "SrMgGa2Si", "space_group": "Imm2", "property": "Bader charges", "method": {"name": "r²SCAN, with Bader's analysis of the density", "program": "our DFT code", "known_error": "In our tests on over 100 crystals, our DFT code's and VASP's mean charges of an element differed by 0.01 e in the median, and by about 0.3 e at most, in perchlorates, where our DFT code's match a calculation with all the electrons."}, "notes": ["Sites are numbered by element in the order of the structure's list, and are given only where an element's atoms differ by 0.05 e or more.", "A Bader charge is not an oxidation state: in a salt it's usually smaller, and in an alloy it also counts how the atoms share the space.", "Our own script averages the atoms' charges, and gives any maximum of the density on a bond between two like atoms of a non-metal or metalloid to those atoms.", "Electrons between the atoms, as in an electride, count as an atom's unless the density has a maximum there."], "structure": {"cell": {"a": 4.423, "b": 4.439, "c": 10.973}, "sites": [["Sr", "2a", 0, 0, 0], ["Mg", "2b", 0, 0.5, 0.2456], ["Ga", "2a", 0, 0, 0.3834], ["Ga", "2b", 0, 0.5, 0.749], ["Si", "2a", 0, 0, 0.6074]], "relaxed_in": "r²SCAN", "starting_structure": "a calculated one from the Alexandria database"}, "values": {"mean_charges_e": {"Sr": 1.36, "Mg": 1.5, "Ga": -0.73, "Si": -1.41}, "charges_of_unlike_sites_e": {"Ga1": -1.13, "Ga2": -0.32}, "mean_basin_volumes_Å3": {"Sr": 19.6, "Mg": 7.0, "Ga": 25.4, "Si": 30.3}}, "ground_state": {"method": "r²SCAN", "program": "our DFT code", "energy_above_hull_meV_per_atom": 62, "magnetic_order": "none"}, "run_times": {"this_property": ["Our DFT code, r²SCAN single point with Bader charges (5 atoms, 864 k-points): 25 s on 4 vCPUs (AMD EPYC)."]}}